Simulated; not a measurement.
{"formula": "NdFeO3", "space_group": "Pnma", "property": "lattice thermal conductivity", "of": {"temperature_K": 300}, "method": {"name": "the phonons' Boltzmann equation with three-phonon, four-phonon and isotope scattering but none by spins, and wave-like tunnelling between branches, on forces from r²SCAN+U", "program": "Our DFT code, phono3py 4.13 and FourPhonon 1.3, with our own scripts for the force constants", "known_error": "In our test of r²SCAN near 300 K on 44 crystals that are bonded in three dimensions, it lay typically 13% above single crystals' measured values and 50% above polycrystals', and one in ten was off by a factor of 2. None of those was a metal or a magnet, or held hydrogen."}, "notes": ["The conductivity is a mean over directions, for the perfect lattice as it is at 0 K, whether or not that survives to this temperature.", "The force constants were fitted to the forces in 70 randomly displaced supercells, with Born charges found by perturbation theory in our DFT code with PBEsol+U, on the crystal as relaxed in that, with a U of 3.5 eV on Fe.", "The forces are those of the antiferromagnetic state that was calculated, at 0 K. Heat that the spins carry is left out, and so is their scattering of phonons. That scattering would lower the lattice's part, above all where the spins are disordered. In our test at 300 K, MnF₂, MnO and MnTe, and NiO and Fe₂O₃ with a U, came out at 0.7 to 1.4 times their measured conductivities, but Cr₂O₃ at 3.4 times.", "The strongest bonds set the cubic forces' share, which says little of a loosely held atom.", "The carriers' medians are weighted by the heat that each mode carries, and that of the free path needn't be the product of the other two. These medians follow whichever modes still carry the heat, so more scattering can raise them.", "Branches are counted from the lowest at each wavevector.", "The phonons' mesh has 315 wavevectors, and a listed mode's share of the heat is that of all its equivalent wavevectors together. The modes nearest Γ also stand for the longer waves that the mesh misses, so their shares, and those of the lowest frequencies, depend on the mesh.", "Tunnelling between branches is in the conductivity, and is left out of the shares of the heat and of the medians.", "The 4f levels of Nd, which scatter phonons and hold heat in a real crystal, are left out.", "The heat capacity and the diffusivity too are the vibrations' alone.", "Wavevectors q are in the reciprocal axes of the conventional cell.", "Our tests of these vibrations against measurement had no crystal with a partly filled 4f shell in the core.", "The remaining notes are on the crystal's structure and ground state.", "Nd is calculated as trivalent, with its 4f electrons held in the core, so their moment and levels are left out. Its PAW file is pslibrary's, regenerated with an added f projector that was set by agreement with VASP.", "In our tests on oxides, the gap in r²SCAN with a U missed measured ones by 0.5 eV on average, and was about as often too wide as too narrow.", "r²SCAN+U can choose the wrong magnetic order, or give one to a crystal that really has none."], "values": {"conductivity_W_per_m_K": 6.1, "conductivity_by_axis_W_per_m_K": {"a": 5.2, "b": 6.6, "c": 6.5}, "isotopically_pure_conductivity_W_per_m_K": 6.1, "conductivity_in_100_nm_grains_W_per_m_K": 3.8, "conductivity_by_axis_within_one_100_nm_grain_W_per_m_K": {"a": 3.4, "b": 4.2, "c": 3.9}, "frequency_below_which_heat_is_carried_in_100_nm_grains_cm-1": {"50%": 74, "90%": 288}, "percent_of_heat_by_the_lowest_three_branches_in_100_nm_grains": 63, "lattice_thermal_diffusivity_mm2_per_s": 2.2, "isochoric_heat_capacity_MJ_per_m3_K": 2.8, "heat_carriers": {"median_free_path_nm": 55, "median_speed_km_per_s": 3.1, "median_lifetime_ps": 17, "percent_of_heat_capacity_that_carries_half_the_heat": 0.44}, "frequency_below_which_heat_is_carried_cm-1": {"50%": 63, "90%": 219}, "percent_of_heat_by_frequency_cm-1": {"0 to 50": 38, "50 to 100": 42, "100 to 150": 5, "150 to 200": 3, "200 to 250": 4, "250 to 300": 2, "300 to 350": 1, "over 350": 5}, "percent_of_heat_by_branch": {"1": 20, "2": 28, "3": 30, "4": 2, "5": 1, "6": 1, "7 to 60": 19}, "modes_that_carry_the_most_heat": [{"branch": 3, "at": "q = (0, 0, 1/9)", "equivalent_wavevectors": 2, "frequency_cm-1": 44, "speed_km_per_s": 6.3, "lifetime_ps": 70, "percent_of_heat": 7.9}, {"branch": 3, "at": "q = (0, 1/5, 0)", "equivalent_wavevectors": 2, "frequency_cm-1": 54, "speed_km_per_s": 6.0, "lifetime_ps": 27, "percent_of_heat": 3.8}, {"branch": 3, "at": "q = (0, 1/5, 1/9)", "equivalent_wavevectors": 4, "frequency_cm-1": 70, "speed_km_per_s": 5.7, "lifetime_ps": 18, "percent_of_heat": 3.7}, {"branch": 2, "at": "q = (1/7, 0, 0)", "equivalent_wavevectors": 2, "frequency_cm-1": 33, "speed_km_per_s": 3.8, "lifetime_ps": 60, "percent_of_heat": 3.4}, {"branch": 3, "at": "q = (1/7, 1/5, 0)", "equivalent_wavevectors": 4, "frequency_cm-1": 76, "speed_km_per_s": 5.2, "lifetime_ps": 19, "percent_of_heat": 3.3}, {"branch": 3, "at": "q = (1/7, 0, 1/9)", "equivalent_wavevectors": 4, "frequency_cm-1": 67, "speed_km_per_s": 5.6, "lifetime_ps": 16, "percent_of_heat": 3.1}, {"branch": 3, "at": "q = (1/7, 1/5, 1/9)", "equivalent_wavevectors": 8, "frequency_cm-1": 85, "speed_km_per_s": 4.7, "lifetime_ps": 12, "percent_of_heat": 2.9}, {"branch": 2, "at": "q = (1/7, 0, 1/9)", "equivalent_wavevectors": 4, "frequency_cm-1": 41, "speed_km_per_s": 3.5, "lifetime_ps": 35, "percent_of_heat": 2.7}], "heat_capacity_weighted_anharmonic_linewidth_percent_of_frequency": 2.5, "cubic_forces_at_classical_thermal_displacements_percent_of_harmonic": 14, "four_phonon_percent_of_heat_carrying_phonons_scattering": 6, "tunnelling_percent_of_conductivity": 8}, "structure": {"cell": {"a": 5.62, "b": 7.786, "c": 5.458}, "sites": [["Nd", "4c", 0.0526, 0.25, 0.4872], ["Fe", "4a", 0, 0, 0], ["O", "4c", 0.4758, 0.25, 0.5879], ["O", "8d", 0.2065, 0.5468, 0.7064]], "relaxed_in": "r²SCAN+U (U = 2.5 eV on Fe)", "starting_structure": "a measured one from the Crystallography Open Database"}, "ground_state": {"method": "r²SCAN+U", "program": "our DFT code", "energy_above_hull_meV_per_atom": 0, "magnetic_order_without_4f_moments": "antiferromagnetic"}, "notes_on_the_results": {"notes": ["The conductivity would be 6% higher without four-phonon scattering, and unchanged in the relaxation-time approximation.", "Our own correction for the longest sound waves, which phono3py's mesh samples poorly, gives 17% of the conductivity.", "The grains' walls are taken to scatter every phonon. The conductivity in grains includes 0.48 W/(m K) of tunnelling, which was calculated again with the walls' scattering added to the modes' widths. The values by axis within one grain include tunnelling.", "Tunnelling isn't calculated again for the mean values without four-phonon scattering and with one isotope of each element, but is held at 0.48 W/(m K).", "By the fitted force constants, the lowest optical mode at Γ is 91 cm⁻¹, moving the atoms mostly along b, with 87% of its kinetic energy on Nd; and the lowest mode of the waves that double the cell, at q = (1/2, 0, 1/2), is 65 cm⁻¹, with 82% of its kinetic energy on Nd and 10% on O. A mode can be low because its atoms are heavy, so these shares needn't show which atom is held most loosely.", "A separate calculation of its harmonic spectrum, by frozen waves, found no imaginary mode at its own wavevectors."]}, "run_times": {"this_property": ["Drawing of randomly displaced supercells: 2 s on 4 vCPUs (AMD EPYC).", "Our DFT code, r²SCAN+U single point, 74 runs (spin-polarised): from 10 s (60 atoms, 6 k-points) to 48 s (100 atoms, 4 k-points) on 16 vCPUs, summing to 32 min.", "Our DFT code, PBEsol+U single point, 2 runs (20 atoms, spin-polarised): 25 s (36 k-points) and 66 s (180 k-points) on 4 vCPUs (Intel Xeon).", "Our DFT code, PBEsol+U relaxation (20 atoms, 36 k-points, spin-polarised, 7 steps): 56 s on 4 vCPUs (AMD EPYC 9R45).", "Our DFT code, PBEsol+U single point with band energies, 2 runs (20 atoms, 180 k-points, spin-polarised): 1.7 min (bands at 20 k-points) and 3.1 min (bands at 102 k-points) on 4 vCPUs (Intel Xeon).", "Our DFT code, PBEsol+U DFPT permittivity and Born charges with their ground state (20 atoms, 72 k-points, 288-point k-mesh for the field's response in a reduced basis, spin-polarised): 4.7 min on 16 vCPUs (AMD EPYC).", "phono3py and FourPhonon, phonon Boltzmann transport with three-phonon scattering and randomly sampled four-phonon processes, after a fit of force constants to given forces (20 atoms, 315 three-phonon q-points): 5.5 min on 16 vCPUs (AMD EPYC).", "Together these used 12 vCPU-hours."]}}